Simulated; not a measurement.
{"formula": "VAsO2Br", "space_group": "P2_1/m", "property": "band gap", "method": {"name": "HSE06, without phonons or spin–orbit coupling", "program": "dft", "known_error": "In our tests on seven magnetic oxides of Ti or V, HSE06's gap was 0.9 to 2.2 eV wider than the measured one."}, "notes": ["Whether the gap is direct is judged in the zone of the magnetic cell, which is twice as large as the crystal's primitive cell and folds its bands.", "Excitations within a partly filled d shell can absorb light far below this gap.", "The remaining notes are on the crystal's structure and ground state.", "r²SCAN+U can choose the wrong magnetic order, or give one to a crystal that really has none."], "values": {"band_gap_eV": 3.63, "gap_type": "indirect, but nearly direct", "least_direct_gap_eV": 3.66, "sizes_of_the_largest_moments_within_atomic_spheres_μB": {"V": 2.3}}, "structure": {"cell": {"a": 6.218, "b": 3.791, "c": 7.213, "beta": 104.9}, "sites": [["V", "2e", 0.1977, 0.25, 0.4738], ["As", "2e", 0.138, 0.25, 0.9045], ["O", "2e", 0.9538, 0.25, 0.0721], ["O", "2e", 0.9689, 0.25, 0.6555], ["Br", "2e", 0.5446, 0.25, 0.3085]], "relaxed_in": "r²SCAN+U (U = 1 eV on V)", "starting_structure": "a calculated one from the Open Quantum Materials Database"}, "ground_state": {"method": "r²SCAN+U", "program": "dft", "energy_above_hull_meV_per_atom": 241, "band_gap_eV": 2.72, "magnetic_order": "antiferromagnetic"}, "run_times": {"this_property": ["HSE06 single point with band energies (20 atoms, 30 k-points, bands at 7 k-points, spin-polarised): 62 s on 16 vCPUs (Intel Xeon)."]}}